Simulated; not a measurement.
{"formula": "AgPbRhF6", "space_group": "P4_2nm", "property": "electric field gradients and quadrupole couplings", "method": {"name": "r²SCAN", "program": "dft", "known_error": "In our tests on 74 crystals, 83 quadrupole couplings of various elements lay typically 10% from the measured ones, and within 25% four times in five, though small ones can be far off."}, "notes": ["The gradients are for atoms at rest. Vzz is the tensor's principal value of largest size. A site's number counts its element's sites in the structure's order.", "Spin–orbit coupling is left out, which can move the gradients at and beside Pb. In our tests it moved some heavy elements' by next to nothing, and Bi's in Bi₂Se₃ by over half.", "We haven't compared a gradient at Pb with measurement, so the known error doesn't cover it.", "The remaining notes are on the crystal's structure and ground state.", "r²SCAN puts Cu's and Ag's filled d levels too high, so such a compound's gap is typically 1 to 2 eV too narrow, and can close.", "With spin–orbit coupling a gap in r²SCAN is usually too narrow, so it needn't be nearer the real one than the gap without."], "values": {"sites": {"Ag": {"Vzz_1e21_V_per_m2": -2.2, "asymmetry": 0.72, "Vzz_axis": "at right angles to c (towards a neighbouring F)"}, "Pb": {"Vzz_1e21_V_per_m2": 7.32, "asymmetry": 0.44}, "Rh": {"Vzz_1e21_V_per_m2": 2.86, "asymmetry": 0.1}, "F1": {"Vzz_1e21_V_per_m2": 13.2, "asymmetry": 0.41}, "F2": {"Vzz_1e21_V_per_m2": 13.9, "asymmetry": 0.44}, "F3": {"Vzz_1e21_V_per_m2": 14.7, "asymmetry": 0.4}}}, "structure": {"cell": {"a": 5.261, "c": 10.597}, "sites": [["Ag", "2a", 0, 0, 0], ["Pb", "2a", 0, 0, 0.3245], ["Rh", "2a", 0, 0, 0.6626], ["F", "4c", 0.1767, 0.1767, 0.8036], ["F", "4c", 0.1801, 0.1801, 0.5237], ["F", "4c", 0.2327, 0.2327, 0.1631]], "relaxed_in": "r²SCAN", "starting_structure": "a calculated one from the Alexandria database"}, "ground_state": {"method": "r²SCAN", "program": "dft", "energy_above_hull_meV_per_atom": 44, "magnetic_order": "none"}, "notes_on_the_results": {"notes": ["By Löwdin's projections, Ag's d orbitals hold 9.94 electrons, and dxy + dx²−y² − (dxz + dyz)/2 − dz² is 0.00, with z along the axis of Vzz. These counts move charge from anions to cations, so they compare only between sites with like neighbours, and to about 0.03 electron. A positive imbalance makes Vzz more positive, but uneven p orbitals, which aren't counted, often outweigh it."]}, "run_times": {"this_property": ["r²SCAN single point with electric field gradients (18 atoms, 128 k-points): 29 s on 4 vCPUs (Intel Xeon).", "r²SCAN single point (18 atoms, 128 k-points): 42 s on 4 vCPUs (Intel Xeon).", "Together these used 4.7 vCPU-minutes."]}}